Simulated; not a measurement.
{"formula": "Ba2SeS", "space_group": "R-3m", "property": "lattice thermal conductivity", "of": {"temperature_K": 300}, "method": {"name": "the phonons' Boltzmann equation with three-phonon, four-phonon and isotope scattering, and wave-like tunnelling between branches, on forces from r²SCAN+rVV10", "program": "The DFT code, phono3py 4.13 and FourPhonon 1.3, with our own scripts for the force constants", "known_error": "In our test of r²SCAN near 300 K on 44 crystals that are bonded in three dimensions, it lay typically 13% above single crystals' measured values and 50% above polycrystals', and one in ten was off by a factor of 2."}, "notes": ["Se and S are ordered here on sites with like surroundings, over which a real sample may mix them at random. The conductivity is the ordered model's. Scattering by disorder is left out, so the disordered alloy's may be several times lower, above all where it mixes unlike masses.", "The conductivity is a mean over directions, for the perfect lattice as it is at 0 K, whether or not that survives to this temperature.", "The force constants were fitted to the forces in 108 randomly displaced supercells, with Born charges found by perturbation theory with r²SCAN.", "The strongest bonds set the cubic forces' share, which says little of a loosely held atom.", "The carriers' medians are weighted by the heat that each mode carries, and that of the free path needn't be the product of the other two. These medians follow whichever modes still carry the heat, so more scattering can raise them.", "Branches are counted from the lowest at each wavevector.", "The phonons' mesh has 3,249 wavevectors, and a listed mode's share of the heat is that of all its equivalent wavevectors together. The modes nearest Γ also stand for the longer waves that the mesh misses, so their shares, and those of the lowest frequencies, depend on the mesh.", "Tunnelling between branches is in the conductivity, and is left out of the shares of the heat and of the medians.", "The grains' walls are taken to scatter every phonon. The values by axis within one grain include tunnelling.", "Wavevectors q are in the reciprocal axes of the conventional cell.", "The remaining notes are on the crystal's structure and ground state.", "The gap in r²SCAN+rVV10 is typically 20 to 30% too narrow, by our tests."], "values": {"conductivity_W_per_m_K": 5.3, "conductivity_by_axis_W_per_m_K": {"a": 5.2, "b": 5.2, "c": 5.6}, "isotopically_pure_conductivity_W_per_m_K": 5.4, "conductivity_in_100_nm_grains_W_per_m_K": 3.5, "conductivity_by_axis_within_one_100_nm_grain_W_per_m_K": {"a": 3.5, "b": 3.5, "c": 3.4}, "frequency_below_which_heat_is_carried_in_100_nm_grains_cm-1": {"50%": 60, "90%": 101}, "percent_of_heat_by_the_lowest_three_branches_in_100_nm_grains": 72, "lattice_thermal_diffusivity_mm2_per_s": 4.5, "isochoric_heat_capacity_MJ_per_m3_K": 1.17, "heat_carriers": {"median_free_path_nm": 33, "median_speed_km_per_s": 1.9, "median_lifetime_ps": 17, "percent_of_heat_capacity_that_carries_half_the_heat": 3.8}, "frequency_below_which_heat_is_carried_cm-1": {"50%": 51, "90%": 93}, "percent_of_heat_by_frequency_cm-1": {"0 to 20": 15, "20 to 40": 21, "40 to 60": 26, "60 to 80": 22, "80 to 100": 9, "100 to 120": 5, "over 120": 2}, "percent_of_heat_by_branch": {"1": 38, "2": 22, "3": 20, "4": 6, "5": 8, "6": 4, "7 to 12": 3}, "modes_that_carry_the_most_heat": [{"branch": 3, "at": "q = (0, 0, 1/3)", "equivalent_wavevectors": 2, "frequency_cm-1": 19, "speed_km_per_s": 3.7, "lifetime_ps": 260, "percent_of_heat": 2.8}, {"branch": 1, "at": "q = (1/19, 1/19, 0)", "equivalent_wavevectors": 6, "frequency_cm-1": 15, "speed_km_per_s": 1.9, "lifetime_ps": 450, "percent_of_heat": 2.3}, {"branch": 1, "at": "q = (1/19, 1/19, 2/3)", "equivalent_wavevectors": 12, "frequency_cm-1": 24, "speed_km_per_s": 1.8, "lifetime_ps": 220, "percent_of_heat": 1.9}, {"branch": 1, "at": "q = (0, 1/19, 1/3)", "equivalent_wavevectors": 6, "frequency_cm-1": 13, "speed_km_per_s": 2.1, "lifetime_ps": 230, "percent_of_heat": 1.7}, {"branch": 3, "at": "q = (1/19, 0, 0)", "equivalent_wavevectors": 6, "frequency_cm-1": 18, "speed_km_per_s": 4.2, "lifetime_ps": 52, "percent_of_heat": 1.7}, {"branch": 2, "at": "q = (1/19, 0, 1/3)", "equivalent_wavevectors": 6, "frequency_cm-1": 13, "speed_km_per_s": 2.2, "lifetime_ps": 160, "percent_of_heat": 1.4}, {"branch": 1, "at": "q = (1/19, 0, 1/3)", "equivalent_wavevectors": 6, "frequency_cm-1": 13, "speed_km_per_s": 2.0, "lifetime_ps": 150, "percent_of_heat": 1.1}, {"branch": 1, "at": "q = (2/19, 1/19, 1/3)", "equivalent_wavevectors": 12, "frequency_cm-1": 24, "speed_km_per_s": 1.9, "lifetime_ps": 120, "percent_of_heat": 1.1}], "heat_capacity_weighted_anharmonic_linewidth_percent_of_frequency": 1.6, "cubic_forces_at_classical_thermal_displacements_percent_of_harmonic": 19, "four_phonon_percent_of_heat_carrying_phonons_scattering": 9, "tunnelling_percent_of_conductivity": 1}, "structure": {"cell": {"a": 4.595, "c": 22.526}, "sites": [["Ba", "6c", 0, 0, 0.2473], ["Se", "3a", 0, 0, 0], ["S", "3b", 0, 0, 0.5]], "relaxed_in": "r²SCAN+rVV10", "starting_structure": "a calculated one from the Alexandria database"}, "ground_state": {"method": "r²SCAN+rVV10", "program": "dft", "energy_above_hull_meV_per_atom": 4, "magnetic_order": "none"}, "notes_on_the_results": {"notes": ["The conductivity would be 12% higher without four-phonon scattering, and 2% lower in the relaxation-time approximation.", "Our own correction for the longest sound waves, which phono3py's mesh samples poorly, gives 6% of the conductivity.", "By the fitted force constants, the lowest optical mode at Γ is 75 cm⁻¹, moving the atoms mostly perpendicular to c, with 100% of its kinetic energy on Ba; and the lowest mode of the waves that double the cell, at q = (0, 0, 3/2), is 51 cm⁻¹, moving the atoms mostly perpendicular to c, with 75% of its kinetic energy on Ba and 25% on Se. A mode can be low because its atoms are heavy, so these shares needn't show which atom is held most loosely.", "A separate calculation of its harmonic spectrum, by frozen waves, found no imaginary mode at its own wavevectors."]}, "run_times": {"this_property": ["Drawing of randomly displaced supercells: 1 s on 4 vCPUs (Intel Xeon).", "r²SCAN+rVV10 single point, 60 runs: from 10 s (16 atoms, 2×2×2 k-mesh) to 32 s (24 atoms, 8 k-points) on 4 vCPUs (AMD EPYC), summing to 18 min.", "r²SCAN+rVV10 single point, 52 runs: from 4 s (28 atoms, 2×2×2 k-mesh) to 18 s (32 atoms, 18 k-points) on 16 vCPUs (AMD EPYC), summing to 8.5 min.", "r²SCAN DFPT permittivity and Born charges with their ground state (4 atoms, 108 k-points, further k-points of its own for the field's response): 26 s on 4 vCPUs (AMD EPYC).", "phono3py and FourPhonon, phonon Boltzmann transport with three-phonon scattering and randomly sampled four-phonon processes, after a fit of force constants to given forces (4 atoms, 3,249 three-phonon q-points): 3.4 min on 16 vCPUs (AMD EPYC).", "Together these used 4.4 vCPU-hours."]}}